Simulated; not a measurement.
{"material": "amorphous ZrSiO₄", "defect": "Hf in place of Zr", "method": "These results are calculated by density functional theory, in the hybrid HSE06 unless a key names another functional. The film is modelled by 6 periodic cells, with no surface, which were chosen from 8 for a low energy, a wide gap and few dangling bonds. First the learned potential PET-MAD-S 1.6 quenched them from the melt at about 70 K/ps, with springs to keep hot anions from pairing. r²SCAN then aged each by keeping whichever of over 100 local disturbances lowered it, and r²SCAN+rVV10 relaxed it to zero stress. Plain r²SCAN then relaxed its atoms once more. Each site is a random Zr atom of a cell. The film only relaxes about the defect, and isn't melted or annealed with it, so an impurity that was there during growth may be bonded otherwise. Our plane-wave PAW DFT code relaxed each charge at fixed volume and spin, first in r²SCAN (500 eV) from distorted starts and from the neighbouring charges' structures, and then in HSE06 (450 eV) from the best of those, at Γ. Spin–orbit coupling and zero-point motion are left out. Charged cells have Kumagai and Oba's correction, and vertical levels that of Gake et al., both in our own code, with the film's dielectric constants from perturbation theory in r²SCAN, at Γ in one to three of its cells.", "known_error": "In our tests, mostly on vacancies, H and main-group guests in oxides and nitrides, a site's thermodynamic level in HSE06 moved by 0.05 eV in VASP at the same structures (root mean square), by 0.2 in a cell four times as large, and by 0.2 with 60% more starts, which moved a mean of six sites by 0.1. Most hardly moved, and a few by 1 eV or more. Those starts moved HSE06's vertical levels by 0.4 eV, and formation energies in both HSE06 and r²SCAN by 0.2, apart from two sites in Si₃N₄. Where we compared them, HSE06's gaps of such cells lay from about 1.5 eV under measured ones (SiO₂ and AlN) to about 1 over (Nb₂O₅), so whether a level near an edge is in a real film's gap isn't settled.", "check_against_measurements": "In HSE06, eleven vertical levels in amorphous oxides were 0.9 eV from measured absorption, photoemission and detrapping energies (root mean square), which misses our bar of 0.6, though an absorption also has the attraction that these leave out. The error in a change was 1.2 eV, against 2.1 for predicting none. HSE06's thermodynamic levels in two silicate glasses failed against redox potentials in melts: under 80% of pairs were in order, and changes were worse than predicting none. A melt compensates each charge and these cells don't, and the errors follow the defect's charge, by about 1 eV for each unit.", "definitions": "A level is the Fermi level at which two relaxed charges are equal in energy, whatever barrier lies between them. A vertical level keeps the atoms of its first charge, and has no attraction between electron and hole. Each method's edges are its own highest filled and lowest empty levels of the same cell with nothing added. They can be tail states, and they and the film's own traps can lie on the miscoordinated atoms that a fast quench leaves. U is the level at which a charge gains an electron less that at which it loses one. It is given only at sites where every carrier is on or beside the defect, and the spin on the Hf changes in both steps with no bond between anions made or broken, so its mean needn't be the difference of the mean levels. A carrier counts as spread if under about half of it lies in a sphere of 15 atoms' volume. So small a cell can't hold a shallow, hydrogen-like state. A state with no unpaired electron is spin-restricted. Each method has its own state of each charge, which is the lowest that it found, except that one with a spread carrier has to be 0.7 eV lower to count, and one with a carrier trapped elsewhere 0.5 eV. Charges that weren't tried can be lower, as the film itself can trap further carriers. A bond is any contact within 0.45 Å of the covalent radii's sum that no third atom bridges at over 80°. Formation energies have the Fermi level at the method's own valence edge, and exchange atoms with hcp Hf and ω-Zr. They leave out what the glass itself gained, where undoing the defect shows a gain. If the Hf held all the change, its formal valence would be the charge plus 4. An atom's spin or share is that in its Voronoi cell.", "charges_tried": ["+1", "0", "−1"], "site": "5 of 6", "place_angstrom": [6.14, 5.48, 0.19], "bonds_of_the_Zr_that_was_there_in_r2scan": "O at 1.97, O at 2.02, O at 2.03, O at 2.19, O at 2.20, O at 2.23 Å", "the_host_cells_atoms_by_number_of_bonds_in_r2scan": {"O": {"2": 34, "3": 36, "4": 2}, "Si": {"4": 16, "5": 2}, "Zr": {"5": 5, "6": 8, "7": 3, "8": 2}}, "structure_before_relaxing_made_from_the_r2scan_host": {"lattice_angstrom": [[11.803, -0.205, 0.02], [-0.202, 11.29, 0.054], [0.018, 0.055, 11.088]], "positions_angstrom": {"O1": [4.84, 5.66, 4.87], "O2": [3.04, 10.7, 7.77], "O3": [6.92, 8.67, 2.44], "O4": [7.75, 3.06, 1.81], "O5": [8.9, 2.7, 4.24], "O6": [6.62, 10.91, 5.34], "O7": [11.42, 4.5, 10.16], "O8": [1.6, 6.0, 0.35], "O9": [10.36, 0.57, 4.8], "O10": [9.71, 6.46, 0.41], "O11": [6.8, 9.79, 11.01], "O12": [1.65, 3.48, 7.23], "O13": [2.8, 0.0, 2.19], "O14": [5.56, 0.78, 7.35], "O15": [2.53, 6.04, 6.78], "O16": [4.6, 2.65, 2.06], "O17": [0.1, 8.46, 0.09], "O18": [9.66, 9.51, 0.78], "O19": [3.45, 1.85, 8.62], "O20": [-0.08, 5.3, 6.83], "O21": [6.94, 4.26, 6.98], "O22": [9.38, 7.53, 2.69], "O23": [0.31, 4.27, 1.89], "O24": [11.56, 6.36, 2.24], "O25": [3.39, 4.48, 8.83], "O26": [10.3, 9.24, 7.21], "O27": [2.0, 6.81, 2.85], "O28": [7.68, 6.57, 7.93], "O29": [9.44, 4.84, 2.73], "O30": [5.14, 10.77, 2.9], "O31": [6.4, 9.01, 8.49], "O32": [1.45, 2.07, 1.13], "O33": [4.17, 3.37, 6.58], "O34": [1.29, 8.64, 7.42], "O35": [7.67, 7.07, 4.68], "O36": [1.55, 6.72, 8.95], "O37": [10.91, 10.2, 9.64], "O38": [3.96, 11.21, 5.28], "O39": [0.97, 7.35, 5.25], "O40": [2.26, 9.11, 3.93], "O41": [5.67, 1.91, 4.82], "O42": [4.54, 7.78, 3.48], "O43": [0.74, 11.01, 5.52], "O44": [7.66, 1.37, 10.82], "O45": [4.85, 11.05, 9.63], "O46": [0.52, 0.98, 3.12], "O47": [11.47, 2.11, 9.38], "O48": [3.8, 9.2, 0.56], "O49": [2.64, 4.49, 2.29], "O50": [7.05, 4.51, 3.92], "O51": [8.62, 11.03, 8.54], "O52": [10.36, 7.45, 4.99], "O53": [7.32, 6.33, 1.58], "O54": [0.27, 10.95, 0.82], "O55": [6.78, 4.69, 9.61], "O56": [3.39, 8.17, 6.28], "O57": [9.96, 2.01, 0.9], "O58": [9.12, 4.36, 8.5], "O59": [11.32, 9.68, 3.53], "O60": [10.05, 2.44, 6.69], "O61": [8.86, 8.61, 9.33], "O62": [8.16, 0.5, 2.21], "O63": [6.96, 7.34, 10.33], "O64": [5.2, 5.21, 2.16], "O65": [3.73, 7.69, 8.8], "O66": [4.67, 6.9, 11.0], "O67": [8.72, 9.48, 4.32], "O68": [11.48, 2.94, 4.62], "O69": [10.67, 6.86, 8.58], "O70": [4.23, 4.42, 11.19], "O71": [2.75, 2.14, 4.15], "O72": [1.81, 4.79, 4.79], "Si73": [9.73, 9.84, 8.59], "Si74": [7.65, 4.94, 8.26], "Si75": [3.2, 3.25, 7.83], "Si76": [4.25, 0.46, 8.34], "Si77": [2.5, 7.51, 7.68], "Si78": [9.95, 6.15, 1.97], "Si79": [5.6, 0.52, 5.74], "Si80": [1.34, 0.57, 1.73], "Si81": [8.29, 3.77, 3.19], "Si82": [4.1, 4.13, 1.69], "Si83": [11.12, 9.65, 0.08], "Si84": [11.67, -0.24, 4.31], "Si85": [10.16, 2.16, 5.12], "Si86": [7.5, 7.87, 8.85], "Si87": [8.97, 7.92, 4.28], "Si88": [8.39, 1.69, 1.14], "Si89": [1.3, 5.62, 1.9], "Si90": [1.41, 4.88, 6.36], "Zr91": [2.38, 10.02, 6.02], "Zr92": [6.99, 11.2, 9.65], "Zr93": [3.08, 6.81, 4.72], "Zr94": [0.36, 8.09, 3.58], "Zr95": [11.3, 7.53, 6.87], "Zr96": [6.24, 6.6, 3.38], "Zr97": [5.0, 8.76, 10.14], "Zr98": [8.11, 8.26, 0.83], "Zr99": [10.86, 3.55, 8.13], "Zr100": [7.22, 10.44, 3.47], "Zr101": [1.23, 3.14, 3.44], "Zr102": [3.76, 9.4, 2.48], "Zr103": [5.73, 3.96, 5.52], "Zr104": [11.62, 2.78, 11.2], "Zr105": [4.21, 1.22, 3.32], "Zr106": [3.13, 5.95, 10.06], "Zr107": [11.59, 6.54, 10.23], "Hf108": [6.14, 5.48, 0.19]}}, "gap_in_hse06_ev": 5.63, "gap_in_r2scan_ev": 4.43, "levels": [{"charges": "+1/0", "above_valence_edge_in_hse06_ev": 1.01, "below_conduction_edge_in_hse06_ev": 4.62, "above_valence_edge_in_r2scan_ev": 0.23, "notes_on_hse06": ["Here a carrier lies mainly on the film's atoms beyond the defect's first neighbours at charge +1, in a trap that the film has anyway or that the defect made."]}, {"charges": "0/−1", "above_valence_edge_in_hse06_ev": 5.0, "below_conduction_edge_in_hse06_ev": 0.63, "above_valence_edge_in_r2scan_ev": 4.21, "notes_on_hse06": ["Here a carrier lies mainly on the film's atoms beyond the defect's first neighbours at charge −1, in a trap that the film has anyway or that the defect made."]}], "states_in_hse06": [{"charge": "+1", "unpaired_electrons": 1, "carriers": "some trapped elsewhere in the film", "lowest_of_the_charges_tried_at_fermi_levels": "below 1.01 eV", "formation_energy_in_r2scan_ev": -0.37, "correction_included_in_hse06_ev": 0.23, "bonds_of_the_added_Hf": "O at 1.96, O at 2.00, O at 2.02, O at 2.17, O at 2.18, O at 2.22 Å", "atoms_with_most_spin": [{"atom": "O47", "spin": 0.77, "from_the_added_atom_angstrom": 6.6, "bonds": "Zr at 2.08, Zr at 2.12 Å"}, {"atom": "O7", "spin": 0.22, "from_the_added_atom_angstrom": 5.7, "bonds": "Zr at 2.04, Zr at 2.16, Zr at 2.25 Å"}], "other_minima": [{"uncorrected_energy_over_this_in_hse06_ev": 0.44, "unpaired_electrons": 1}, {"uncorrected_energy_over_this_in_hse06_ev": 0.55, "unpaired_electrons": 1}, {"uncorrected_energy_over_this_in_hse06_ev": 0.77, "unpaired_electrons": 1, "carriers": "on or beside the defect"}], "unpaired_electrons_tried_in_either_method": [1], "starts": {"HSE06": 4, "r²SCAN": 8}, "largest_force_ev_per_angstrom": 0.024, "relaxed_positions_of_atoms_that_moved_over_0.15_angstrom": {"O7": [11.5, 4.33, 10.03], "O10": [9.82, 6.27, 0.4], "O17": [0.04, 8.41, -0.09], "O32": [1.42, 1.97, 1.02], "O47": [11.54, 2.26, 9.36], "Zr99": [10.78, 3.69, 8.0], "Zr104": [11.62, 2.8, 11.36]}}, {"charge": "0", "unpaired_electrons": 0, "lowest_of_the_charges_tried_at_fermi_levels": "above 1.01 eV and below 5.00 eV", "formation_energy_in_r2scan_ev": -0.13, "bonds_of_the_added_Hf": "O at 1.96, O at 2.01, O at 2.01, O at 2.16, O at 2.17, O at 2.19 Å", "unpaired_electrons_tried_in_either_method": [0], "starts": {"HSE06": 1, "r²SCAN": 8}, "largest_force_ev_per_angstrom": 0.023}, {"charge": "−1", "unpaired_electrons": 1, "carriers": "some trapped elsewhere in the film", "lowest_of_the_charges_tried_at_fermi_levels": "above 5.00 eV", "formation_energy_in_r2scan_ev": 4.08, "correction_included_in_hse06_ev": 0.1, "bonds_of_the_added_Hf": "O at 1.97, O at 1.98, O at 2.04, O at 2.10, O at 2.21, O at 2.24 Å", "atoms_with_most_spin": [{"atom": "Zr97", "spin": 0.54, "from_the_added_atom_angstrom": 3.8, "bonds": "O at 2.02, O at 2.14, O at 2.16, O at 2.17, O at 2.28, O at 2.30 Å"}, {"atom": "Zr92", "spin": 0.18, "from_the_added_atom_angstrom": 5.8, "bonds": "O at 1.98, O at 1.98, O at 2.00, O at 2.13, O at 2.58 Å"}], "unpaired_electrons_tried_in_either_method": [1], "starts": {"HSE06": 2, "r²SCAN": 8}, "largest_force_ev_per_angstrom": 0.016, "relaxed_positions_of_atoms_that_moved_over_0.15_angstrom": {"O10": [9.81, 6.37, 0.46], "O11": [6.81, 9.64, 11.12], "O14": [5.48, 0.89, 7.24], "O31": [6.39, 8.84, 8.61], "O45": [4.88, 11.2, 9.58], "O48": [3.68, 9.11, 0.66], "O63": [7.34, 7.1, 10.41], "O66": [4.85, 6.93, 10.78], "Zr92": [7.0, 11.07, 9.76], "Zr97": [4.86, 8.98, 10.1]}}]}